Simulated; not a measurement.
{"formula": "TaVIr2", "space_group": "P4/mmm", "property": "optical response and colour of a metal", "method": {"name": "r²SCAN", "program": "dft", "known_error": "In our tests on 21 metals, its reflectance near 633 nm missed the measured one by 4 percentage points in the median, but by 19 to 28 in copper, TiN and AuAl₂, and in an earlier test by 38 in VN."}, "notes": ["The spectrum is that of independent particles, without local fields or spin–orbit coupling. The free electrons' damping isn't calculated, but taken as 0.1 eV. The transitions between bands are smeared by 0.1 eV, and their lifetimes, which would smooth peaks and dips, are left out.", "A reflectance is a flat surface's at normal incidence, and the colour is that of its mirror reflection in daylight. They and ε are means over polarisations. The film is free-standing and has that mean ε, and the sunlight is AM1.5G. The sphere is far smaller than the wavelength, and a value for a range is a mean over photon energy. The dip is the lowest clear local minimum from 390 to 750 nm, and its place is only rough.", "These are the figures of the magnetic order that is given, and can change much with that order. The plasma energy and colour can be far off if the moments are false. Its magnetic order, with its orbitals, has less symmetry than the structure, and so adds to any difference between polarisations. Domains, or warmth, would average that part out.", "The lowest plasmon is taken as the first energy at which ε₁ rises through zero with an ε₂ under 2, or under 5 if that zero is sharp. The strongest peak of energy loss can lie far higher. Over 8 eV ε₁ often grazes zero, so the plasmon can be many eV wide, and another zero could have counted. Its energy hasn't been tested against measurement.", "The remaining notes are on the crystal's structure and ground state.", "r²SCAN can give a metal moments that are too large, or that the real one lacks, and can choose the wrong order."], "caution": "The crystal's structure or ground state is in some doubt; see the notes after the results.", "structure": {"cell": {"a": 3.996, "c": 3.738}, "sites": [["Ta", "1a", 0, 0, 0], ["V", "1c", 0.5, 0.5, 0], ["Ir", "2e", 0, 0.5, 0.5]], "relaxed_in": "r²SCAN", "starting_structure": "a calculated one from the Alexandria database"}, "values": {"unscreened_plasma_energy_of_free_electrons_eV": 4.96, "polarisation_of_plasmon_and_onset": "across c", "lowest_plasmon_eV": 14.07, "interband_onset_eV": null, "reflectance_percent": {"450 nm": 56, "550 nm": 51, "633 nm": 51, "650 nm": 51}, "permittivity_at_633_nm": {"ε1": 8.6, "ε2": 22}, "dip_in_reflectance": {"wavelength_nm": 590, "reflectance_percent": 49}, "interband_ε2": {"0.5 eV": 71, "0.75 eV": 31, "1 eV": 27, "1.25 eV": 25, "1.5 eV": 26, "2 eV": 21, "3 eV": 28, "5 eV": 15}, "colour_CIELAB": {"L*": 77, "a*": -1, "b*": -5, "C*": 5}, "sunlight_absorbed_by_an_opaque_piece_percent": 42, "daylight_through_a_10_nm_film_percent": 18, "width_of_hyperbolic_range_eV": null, "absorption_of_a_small_sphere_in_water_um2_per_um3": {"400 to 700 nm": 8.1, "700 to 1350 nm": 5.1}, "mean_interband_ε2_from_800_to_2500_nm": 31}, "ground_state": {"method": "r²SCAN", "program": "dft", "energy_above_hull_meV_per_atom": 17, "magnetic_order": "antiferromagnetic"}, "notes_on_the_results": {"notes": ["The free electrons' plasma energy is 4.96 eV (5.1 across c and 4.6 along c). The plasmon is given for light polarised across c, where the crystal conducts best. That polarisation's ε₁ first rises through zero at 0.90 eV, but with an ε₂ of 34 that is too damped to count as a plasmon. The lowest zero that is sharp, or has little loss, is the plasmon at 14.07 eV.", "Up to 8 eV, the mean ε₂ of the transitions between bands has a local peak of 31 at 2.6 eV. For light polarised across c, the ε₂ of the transitions between bands is already over 1 at 0.3 eV, the lowest energy that is looked at, so no onset is given. A clear window, in which it stays under 1 just above the plasmon, is looked for only where the plasmon lies under 5 eV.", "At 633 nm, depending on the polarisation, it reflects 52% across c and 47% along c, a contrast of 6 points by the unrounded values.", "The absorption of a small sphere of it in water has no strong, clear peak between 0.5 and 5 eV, but rises to 35 μm² per μm³ by 5 eV. The sphere's plasmon needs ε₁ near −3.5 and a small ε₂.", "From 3.09 eV to 4.51 eV, ε₁ is negative for one polarisation and positive for another, and that is the widest of several such stretches. But to count as hyperbolic it has to be larger in size than ε₂ in both, and no such range is 0.05 eV wide. Within that stretch it comes nearest at 3.42 eV, where ε is −3.7 + 25i across c and 3.9 + 22i along c.", "The order of its spins splits polarisations that the structure makes alike, so its contrast between polarisations and any hyperbolic range may owe something to that order, and aren't given as values.", "The remaining notes are on the crystal's structure and ground state.", "In its magnetic order, a distortion strains the crystal by up to 0.4%, which is averaged out in the structure that is given."]}, "run_times": {"this_property": ["r²SCAN single point with independent-particle optics (8 atoms, 800 k-points, 200-point k-mesh for the optics, 139 bands, k·p interpolation between the k-points, spin-polarised): 1.7 min on 16 vCPUs (Intel Xeon)."]}}